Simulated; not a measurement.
{"material": "amorphous Ta₆₄Mg₃₆ oxide", "nominal_atomic_percent": {"Mg": 12.16, "O": 66.22, "Ta": 21.62}, "how_its_cells_were_made": "The learned potential PET-MAD-S 1.6 cooled 6 melts of about 102 atoms (starting temperature 4000 to 4500 K) at 88 to 99 K/ps, with its pressure corrected to DFT's, to 45% of their starting temperature, and then to 300 K in a few ps. VASP, in r²SCAN+rVV10 without spin, then relaxed each glass's atoms and volume at 0 K. Springs kept the hot anions from pairing. So fast a quench leaves more disorder than a real glass has, and the composition may really crystallise or unmix.", "cell": "Number 6 of 6. One cell's values scatter about the glass's.", "atoms_in_the_cell": {"Mg": 12, "O": 67, "Ta": 22}, "structure": {"method": "A learned potential's quench, last relaxed in r²SCAN+rVV10 by our DFT code.", "cubic_cell_side_angstrom": 10.847, "positions_angstrom": {"Mg": [[9.88, 6.59, 0.35], [4.48, 0.61, 4.87], [5.54, 1.75, 10.61], [8.29, 10.76, 0.15], [0.91, 6.28, 2.44], [8.21, 5.43, 8.76], [7.69, 1.87, 8.12], [10.36, 9.24, 9.63], [1.55, 1.27, 4.83], [1.96, 9.97, 7.02], [2.58, 6.57, 10.37], [5.93, 3.45, 2.49]], "O": [[7.42, 8.38, 7.15], [5.4, 7.6, 0.9], [7.76, 3.13, 3.51], [3.74, 9.06, 7.6], [0.17, 8.45, 0.51], [5.22, 7.78, 6.17], [2.73, 8.66, 10.42], [1.62, 0.04, 1.27], [6.66, 6.38, 9.61], [9.43, 2.75, 1.27], [9.91, 4.08, 5.12], [0.86, 2.56, 10.52], [4.79, 2.41, 4.17], [2.59, 6.89, 1.54], [8.4, 9.09, 9.85], [3.18, 5.57, 5.71], [8.24, 6.36, 4.66], [5.56, 9.04, 9.25], [10.59, 6.83, 6.12], [1.98, 3.35, 4.95], [8.29, 0.08, 7.39], [4.25, 3.14, 6.68], [4.66, 7.56, 3.3], [7.08, 3.82, 8.92], [6.49, 5.57, 2.41], [7.61, 2.73, 6.37], [0.58, 6.32, 9.94], [2.72, 2.4, 1.79], [2.52, 6.84, 8.39], [5.86, 10.55, 5.86], [1.01, 8.46, 3.09], [4.25, 5.43, 0.03], [9.49, 8.84, 5.44], [7.26, 8.39, 3.19], [6.56, 3.74, 0.49], [8.56, 0.38, 2.05], [0.17, 1.87, 3.17], [0.93, 4.5, 1.77], [6.59, 9.72, 0.83], [0.85, 5.0, 7.3], [0.51, 8.72, 8.0], [0.05, 0.93, 7.09], [9.78, 6.3, 2.36], [9.4, 6.9, 8.27], [0.74, 10.13, 5.34], [4.72, 5.61, 8.0], [4.1, 0.38, 10.82], [3.69, 9.5, 1.85], [2.28, 0.14, 8.78], [10.29, 0.28, 9.9], [9.46, 2.72, 8.92], [9.09, 0.91, 4.77], [3.0, 0.8, 6.29], [7.98, 5.4, 6.84], [1.83, 2.57, 8.16], [1.09, 6.19, 4.3], [5.98, 4.65, 5.07], [7.46, 1.47, 10.13], [4.11, 4.7, 3.03], [2.19, 8.01, 5.93], [2.89, 0.53, 3.68], [9.03, 4.96, 10.46], [4.53, 2.98, 9.34], [8.09, 7.32, 0.87], [5.34, 10.7, 3.21], [5.24, 1.83, 1.66], [4.91, 0.44, 8.28]], "Ta": [[3.72, 6.91, 6.88], [7.84, 4.13, 5.33], [3.73, 9.99, 9.49], [8.26, 3.28, 10.65], [0.79, 4.73, 5.45], [0.94, 2.74, 1.53], [0.56, 6.77, 8.14], [5.72, 9.38, 7.18], [5.63, 9.09, 2.4], [9.08, 1.77, 3.02], [7.96, 6.7, 2.72], [6.89, 8.13, 10.42], [8.64, 7.18, 6.4], [5.39, 4.71, 9.49], [0.19, 1.7, 8.97], [9.61, 10.7, 6.17], [4.4, 6.27, 1.99], [3.51, 1.86, 7.82], [1.76, 9.08, 1.35], [0.64, 8.22, 4.93], [4.21, 3.96, 4.92], [3.73, 0.73, 2.03]]}}, "density": {"method": "The volume that VASP's r²SCAN+rVV10 gave after the learned potential's quench.", "known_error": "It was 4% from the measured density (root mean square) in 45 oxide glasses and dense films.", "g_per_cm3": 6.95}, "thermal_conductivity": {"method": "Calculated by the harmonic theory of Allen and Feldman, in r²SCAN+rVV10 without spin, by our plane-wave PAW DFT code. That relaxed the cell's atoms again at its volume, to 0.003 eV/Å, and found its force constants by perturbation theory, at 500 eV and Γ. They were interpolated to 4×4×4 wavevectors, with the long-ranged forces of the Born charges. A mode's diffusivity sums its couplings to the others by the heat flux, and we gave that sum's delta function a Gaussian's standard deviation of 1.1 meV, which is four spacings of the lower half of the modes. The modes have Bose–Einstein statistics, and the structure is frozen at every temperature. Anharmonicity, the long free paths of sound waves, any electrons' heat and a film's interfaces are left out.", "known_error": "It usually reads low, and it failed its check on films. For about 55 bulk oxide glasses at room temperature, it gave a median 0.8 of the measured value, and 0.65 to 1.1 for eight in ten. About a quarter of those were measured as diffusivities, which we multiplied by our own heat capacities. For 19 oxide and nitride films the median was 0.8 too, but that range was 0.5 to 1.6, and it predicted the changes between one laboratory's films no better than assuming none. In–Zn and In–Ga–Zn oxides read 0.45 to 0.75, and no oxide of Hf or Zr could be checked. Other temperatures are nearly unchecked, and the cold values can be much lower still, as Si₃N₄'s was at 100 K.", "at_300_k_w_per_m_k": 0.76, "along_x_y_and_z_at_300_k_w_per_m_k": [0.741, 0.723, 0.816], "by_temperature_w_per_m_k": {"100 K": 0.367, "150 K": 0.516, "200 K": 0.624, "250 K": 0.703, "300 K": 0.76, "400 K": 0.834, "500 K": 0.876, "600 K": 0.902}}, "dielectric_response": {"method": "Perturbation theory in r²SCAN+rVV10 by our DFT code, on a shifted 2×2×2 mesh, with the ions' part from the harmonic modes at Γ. One soft mode can dominate that part in a cell.", "known_error": "These weren't themselves checked against measurements. In 356 oxide cells both constants were a median 2% above those of a method in VASP, whose static constant erred by about 25% against measured oxides. That one was 1.6 to 1.8 times too high for five of nine films with much La or Zr, and only 0.4 to 0.6 of the four highest measured constants, those of Nb₂O₅, SrTa₂O₆, LaLuO₃ and a bismuth borate.", "electronic_dielectric_constant": 3.97, "static_dielectric_constant": 18.4, "mean_born_charges_e": {"Mg": 2.3, "O": -2.29, "Ta": 5.73}}, "run_times": ["r²SCAN+rVV10 relaxation, perturbation theory with a field and Allen–Feldman sums in our DFT code (101 atoms): 502 s on 16 vCPUs (AMD EPYC)."]}